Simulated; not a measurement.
{"material": "monolayer MoSe₂ on TiSe₂", "family": "contacts to monolayer semiconductors", "design": {"channel": "MoSe2", "contact": "TiSe2", "face": null}, "system": "monolayer MoSe₂ on TiSe₂", "channel": "MoSe₂", "contact": "TiSe₂", "contact_structure": "1T", "contact_face": "(0001)", "method": "One unstrained sheet on a slab of the contact, relaxed in r²SCAN+rVV10 by our DFT code, with 0.1 eV of Gaussian smearing, from a structure that the learned potential PET-MAD had chosen and relaxed. The free sheet's HSE06 band edges, with spin–orbit shifts from r²SCAN in VASP, are placed by the electrostatic potential at the sheet's innermost atoms. The values are the cells' weighted mean.", "check_against_measurements": {"summary": "Against published spectra of 18 monolayers on clean conductors (such as those of Bruix et al.), hole barriers were 0.20 eV off (root mean square, and 0.64 at worst), and the change from one channel to another 0.13 eV off, while three monolayer transistors' electron barriers (Xing et al. and Liu et al.) were 0.16 to 0.63 eV under the calculated ones. The change from one contact to another is much less sure: in those spectra it was 0.23 eV off, no better than predicting no change (0.20), and in devices, mostly of thicker flakes that were calculated as one sheet, it was 0.34 eV off against 0.42, a gain that rests on one laboratory's series, with only 5 of 14 large calculated changes measured at half their size or more. One more measured contact gave no result, as its relaxation didn't settle. A later comparison, with one spectrum each of MoSSe, WSSe, PtTe₂, phosphorene, arsenene and PbI₂ (such as that of Sakano et al.), was worse: their hole barriers were 0.38 eV off (0.73 for phosphorene), and a change of channel 0.41 eV, against 0.73 for predicting none. Beyond those, only the dichalcogenides of Mo and W, PtSe₂, InSe and GaSe were compared. The other properties, the metallic compounds and most of the other contacts weren't.", "properties": {"electron barrier": {"bar": "missed, with an error of 0.23 eV in a change of contact in spectra, against 0.20 for predicting no change, though it met the bar in devices and, over all the spectra, for a change of channel", "least_change_taken_as_resolved": "0.45 eV"}, "hole barrier": {"bar": "missed, with an error of 0.23 eV in a change of contact in spectra, against 0.20 for predicting no change, though it met the bar in devices and, over all the spectra, for a change of channel", "least_change_taken_as_resolved": "0.45 eV"}}, "failed": {"a barrier's change between two contacts, against spectra": "an error in a change of 0.23 eV, against a bar of 0.40 and 0.20 for predicting no change, though it beat that against devices"}}, "limits": "This is an ideal, clean and static contact to an undoped sheet, unlike a metal that is evaporated straight onto one. The free sheet's edges are moved rigidly, which leaves out the contact's screening of the gap and the mixing of their states. Barriers read from transistors can be far lower. Only pure Fe, Co and Ni have spin, and no charge density wave is looked for, though a contact's free top layer can relax into one. The sheet can shift one thin slab's work function by up to about 0.3 eV.", "definitions": "The electron barrier is the sheet's conduction edge less the Fermi level, and the hole barrier the Fermi level less its valence edge. The spacing is between the two facing planes of atoms. The work of separation parts the two without letting either relax.", "free_sheet": {"structure": "2H", "lattice_A": [3.304, 3.304], "ionisation_energy_eV": 5.622, "electron_affinity_eV": 3.817}, "values": {"electron_barrier_eV": 1.529, "hole_barrier_eV": 0.276, "work_function_of_slab_underside_eV": 5.48, "vacuum_level_change_on_adding_sheet_eV": -0.129, "rigid_work_of_separation_J_per_m2": 0.287, "spacing_between_outer_planes_A": 3.434}, "cells": [{"contact_thickness": "2 layers", "contact_strains": [0.0356, -0.0413], "area_A2": 151.23, "weight": 1, "values": {"electron_barrier_eV": 1.529, "hole_barrier_eV": 0.276, "work_function_of_slab_underside_eV": 5.48, "vacuum_level_change_on_adding_sheet_eV": -0.129, "rigid_work_of_separation_J_per_m2": 0.287, "spacing_between_outer_planes_A": 3.434}, "largest_force_eV_per_A": 0.017, "structure_from_learned_potential": {"cell_A": [[-3.304, 11.444, 0.0], [-13.215, 0.0, 0.0], [0.0, 0.0, 30.043]], "symbols": ["Mo", "Se", "Se", "Mo", "Se", "Se", "Mo", "Se", "Se", "Mo", "Se", "Se", "Mo", "Se", "Se", "Mo", "Se", "Se", "Mo", "Se", "Se", "Mo", "Se", "Se", "Mo", "Se", "Se", "Mo", "Se", "Se", "Mo", "Se", "Se", "Mo", "Se", "Se", "Mo", "Se", "Se", "Mo", "Se", "Se", "Mo", "Se", "Se", "Mo", "Se", "Se", "Se", "Se", "Se", "Se", "Se", "Se", "Se", "Se", "Se", "Se", "Se", "Se", "Se", "Se", "Ti", "Ti", "Ti", "Ti", "Ti", "Ti", "Ti", "Ti", "Ti", "Ti", "Ti", "Ti", "Ti", "Ti", "Se", "Se", "Se", "Se", "Se", "Se", "Se", "Se", "Se", "Se", "Se", "Se", "Se", "Se", "Se", "Se", "Se", "Se", "Se", "Se", "Se", "Se", "Se", "Se", "Se", "Se", "Se", "Se", "Ti", "Ti", "Ti", "Ti", "Ti", "Ti", "Ti", "Ti", "Ti", "Ti", "Ti", "Ti", "Ti", "Ti", "Se", "Se", "Se", "Se", "Se", "Se", "Se", "Se", "Se", "Se", "Se", "Se", "Se", "Se"], "positions_A": [[-11.64, 0.285, 21.376], [-11.632, 2.198, 23.022], [-11.64, 2.183, 19.711], [-13.286, 3.15, 21.372], [-13.288, 5.06, 23.021], [-13.292, 5.054, 19.708], [-14.944, 6.011, 21.369], [-14.942, 7.914, 23.03], [-14.953, 7.918, 19.715], [-16.6, 8.867, 21.383], [-16.592, 10.776, 23.04], [-16.603, 10.772, 19.735], [-8.339, 0.293, 21.366], [-8.338, 2.202, 23.014], [-8.331, 2.195, 19.7], [-9.987, 3.149, 21.356], [-9.99, 5.057, 23.01], [-9.993, 5.06, 19.699], [-11.642, 6.014, 21.359], [-11.644, 7.916, 23.021], [-11.644, 7.928, 19.707], [-13.296, 8.871, 21.37], [-13.289, 10.778, 23.025], [-13.295, 10.776, 19.714], [-5.034, 0.298, 21.382], [-5.038, 2.208, 23.028], [-5.019, 2.202, 19.716], [-6.685, 3.155, 21.359], [-6.692, 5.058, 23.015], [-6.686, 5.064, 19.7], [-8.341, 6.014, 21.358], [-8.348, 7.914, 23.025], [-8.343, 7.935, 19.717], [-9.996, 8.878, 21.371], [-9.996, 10.784, 23.028], [-9.982, 10.792, 19.719], [-1.729, 0.289, 21.393], [-1.725, 2.204, 23.036], [-1.722, 2.19, 19.732], [-3.378, 3.155, 21.377], [-3.382, 5.063, 23.026], [-3.378, 5.059, 19.713], [-5.037, 6.011, 21.368], [-5.039, 7.912, 23.034], [-5.043, 7.925, 19.725], [-6.692, 8.874, 21.384], [-6.692, 10.781, 23.043], [-6.682, 10.786, 19.74], [0.125, -0.039, 16.197], [-2.477, 2.403, 16.199], [-6.01, 1.575, 16.221], [-9.551, 0.771, 16.228], [-1.527, 5.678, 16.211], [-5.056, 4.854, 16.218], [-8.6, 4.04, 16.233], [-12.156, 3.23, 16.215], [-4.104, 8.132, 16.199], [-7.638, 7.306, 16.208], [-11.197, 6.488, 16.219], [-6.707, 10.572, 16.186], [-10.246, 9.746, 16.212], [-13.789, 8.945, 16.215], [-0.441, 1.865, 14.67], [-3.039, 4.309, 14.676], [-6.577, 3.488, 14.694], [-10.119, 2.674, 14.696], [-15.298, 7.58, 14.675], [-5.62, 6.759, 14.676], [-9.168, 5.938, 14.691], [-12.713, 5.133, 14.681], [-4.672, 10.034, 14.66], [-8.216, 9.203, 14.67], [-11.758, 8.395, 14.684], [-3.98, 1.035, 14.669], [-7.515, 0.218, 14.692], [-14.354, 10.85, 14.684], [-1.969, 0.536, 13.145], [-4.573, 2.986, 13.157], [-8.107, 2.164, 13.173], [-11.636, 1.356, 13.161], [-3.615, 6.254, 13.15], [-7.159, 5.428, 13.165], [-10.694, 4.619, 13.166], [-14.239, 3.809, 13.151], [-6.211, 8.699, 13.146], [-9.754, 7.88, 13.158], [-13.289, 7.074, 13.154], [-8.82, 11.155, 13.156], [-12.348, 10.341, 13.163], [-2.664, 9.528, 13.148], [0.0, 0.0, 10.062], [-2.596, 2.452, 10.062], [-6.135, 1.635, 10.062], [-9.675, 0.817, 10.062], [-1.652, 5.722, 10.062], [-5.192, 4.905, 10.062], [-8.731, 4.087, 10.062], [-12.271, 3.27, 10.062], [-4.248, 8.174, 10.062], [-7.787, 7.357, 10.062], [-11.327, 6.54, 10.062], [-6.843, 10.627, 10.062], [-10.383, 9.809, 10.062], [-13.923, 8.992, 10.062], [-0.551, 1.907, 8.53], [-3.146, 4.36, 8.53], [-6.686, 3.542, 8.53], [-10.226, 2.725, 8.53], [-15.417, 7.63, 8.53], [-5.742, 6.812, 8.53], [-9.282, 5.995, 8.53], [-12.821, 5.177, 8.53], [-4.798, 10.082, 8.53], [-8.338, 9.264, 8.53], [-11.878, 8.447, 8.53], [-4.09, 1.09, 8.53], [-7.63, 0.272, 8.53], [-14.473, 10.899, 8.53], [-2.045, 0.545, 7.0], [-4.641, 2.997, 7.0], [-8.18, 2.18, 7.0], [-11.72, 1.362, 7.0], [-3.697, 6.267, 7.0], [-7.237, 5.45, 7.0], [-10.776, 4.632, 7.0], [-14.316, 3.815, 7.0], [-6.293, 8.719, 7.0], [-9.832, 7.902, 7.0], [-13.372, 7.084, 7.0], [-8.888, 11.172, 7.0], [-12.428, 10.354, 7.0], [-2.753, 9.537, 7.0]]}, "structure_after_dft": {"cell_A": [[-3.304, 11.444, 0.0], [-13.215, 0.0, 0.0], [0.0, 0.0, 30.043]], "symbols": ["Mo", "Se", "Se", "Mo", "Se", "Se", "Mo", "Se", "Se", "Mo", "Se", "Se", "Mo", "Se", "Se", "Mo", "Se", "Se", "Mo", "Se", "Se", "Mo", "Se", "Se", "Mo", "Se", "Se", "Mo", "Se", "Se", "Mo", "Se", "Se", "Mo", "Se", "Se", "Mo", "Se", "Se", "Mo", "Se", "Se", "Mo", "Se", "Se", "Mo", "Se", "Se", "Se", "Se", "Se", "Se", "Se", "Se", "Se", "Se", "Se", "Se", "Se", "Se", "Se", "Se", "Ti", "Ti", "Ti", "Ti", "Ti", "Ti", "Ti", "Ti", "Ti", "Ti", "Ti", "Ti", "Ti", "Ti", "Se", "Se", "Se", "Se", "Se", "Se", "Se", "Se", "Se", "Se", "Se", "Se", "Se", "Se", "Se", "Se", "Se", "Se", "Se", "Se", "Se", "Se", "Se", "Se", "Se", "Se", "Se", "Se", "Ti", "Ti", "Ti", "Ti", "Ti", "Ti", "Ti", "Ti", "Ti", "Ti", "Ti", "Ti", "Ti", "Ti", "Se", "Se", "Se", "Se", "Se", "Se", "Se", "Se", "Se", "Se", "Se", "Se", "Se", "Se"], "positions_A": [[-11.64, 0.283, 21.327], [-11.629, 2.198, 22.975], [-11.639, 2.182, 19.662], [-13.282, 3.15, 21.322], [-13.285, 5.062, 22.972], [-13.288, 5.054, 19.654], [-14.941, 6.01, 21.315], [-14.942, 7.912, 22.978], [-14.954, 7.916, 19.66], [-16.601, 8.864, 21.331], [-16.59, 10.772, 22.993], [-16.604, 10.77, 19.684], [-8.339, 0.293, 21.316], [-8.336, 2.204, 22.966], [-8.332, 2.195, 19.648], [-9.985, 3.151, 21.306], [-9.989, 5.059, 22.963], [-9.992, 5.062, 19.646], [-11.64, 6.016, 21.308], [-11.645, 7.918, 22.973], [-11.645, 7.931, 19.655], [-13.298, 8.871, 21.317], [-13.289, 10.777, 22.977], [-13.298, 10.776, 19.66], [-5.033, 0.299, 21.334], [-5.035, 2.212, 22.98], [-5.017, 2.202, 19.666], [-6.683, 3.155, 21.308], [-6.692, 5.06, 22.966], [-6.688, 5.064, 19.648], [-8.341, 6.016, 21.308], [-8.35, 7.916, 22.979], [-8.345, 7.938, 19.668], [-9.996, 8.882, 21.322], [-9.996, 10.788, 22.982], [-9.983, 10.794, 19.668], [-1.726, 0.289, 21.345], [-1.72, 2.206, 22.989], [-1.717, 2.188, 19.68], [-3.373, 3.154, 21.325], [-3.38, 5.063, 22.975], [-3.377, 5.056, 19.657], [-5.036, 6.01, 21.315], [-5.04, 7.91, 22.985], [-5.047, 7.923, 19.673], [-6.692, 8.876, 21.336], [-6.69, 10.783, 22.997], [-6.682, 10.788, 19.692], [0.124, -0.075, 16.212], [-2.472, 2.407, 16.214], [-6.01, 1.536, 16.235], [-9.536, 0.774, 16.249], [-1.521, 5.684, 16.234], [-5.06, 4.818, 16.236], [-8.588, 4.043, 16.253], [-12.159, 3.193, 16.236], [-4.107, 8.096, 16.216], [-7.632, 7.307, 16.223], [-11.201, 6.45, 16.243], [-6.699, 10.574, 16.199], [-10.249, 9.706, 16.231], [-13.779, 8.951, 16.238], [-0.429, 1.949, 14.695], [-3.074, 4.237, 14.685], [-6.56, 3.571, 14.716], [-10.149, 2.599, 14.715], [-15.336, 7.507, 14.686], [-5.608, 6.843, 14.697], [-9.204, 5.86, 14.707], [-12.697, 5.214, 14.708], [-4.668, 10.118, 14.681], [-8.26, 9.127, 14.682], [-11.752, 8.476, 14.704], [-4.018, 0.96, 14.678], [-7.507, 0.3, 14.71], [-14.393, 10.776, 14.698], [-1.982, 0.499, 13.15], [-4.576, 2.988, 13.163], [-8.123, 2.126, 13.18], [-11.637, 1.359, 13.172], [-3.617, 6.257, 13.157], [-7.174, 5.388, 13.174], [-10.698, 4.619, 13.177], [-14.252, 3.771, 13.161], [-6.225, 8.66, 13.153], [-9.758, 7.879, 13.165], [-13.303, 7.032, 13.165], [-8.824, 11.155, 13.16], [-12.363, 10.301, 13.17], [-2.665, 9.53, 13.157], [0.0, 0.0, 10.105], [-2.596, 2.452, 10.105], [-6.135, 1.635, 10.105], [-9.675, 0.817, 10.105], [-1.652, 5.722, 10.105], [-5.192, 4.905, 10.105], [-8.731, 4.087, 10.105], [-12.271, 3.27, 10.105], [-4.248, 8.174, 10.105], [-7.787, 7.357, 10.105], [-11.327, 6.54, 10.105], [-6.843, 10.627, 10.105], [-10.383, 9.809, 10.105], [-13.923, 8.992, 10.105], [-0.551, 1.907, 8.58], [-3.146, 4.36, 8.58], [-6.686, 3.542, 8.58], [-10.226, 2.725, 8.58], [-15.417, 7.63, 8.58], [-5.742, 6.812, 8.58], [-9.282, 5.995, 8.58], [-12.821, 5.177, 8.58], [-4.798, 10.082, 8.58], [-8.338, 9.264, 8.58], [-11.878, 8.447, 8.58], [-4.09, 1.09, 8.58], [-7.63, 0.272, 8.58], [-14.473, 10.899, 8.58], [-2.045, 0.545, 7.046], [-4.641, 2.997, 7.046], [-8.18, 2.18, 7.046], [-11.72, 1.362, 7.046], [-3.697, 6.267, 7.046], [-7.237, 5.45, 7.046], [-10.776, 4.632, 7.046], [-14.316, 3.815, 7.046], [-6.293, 8.719, 7.046], [-9.832, 7.902, 7.046], [-13.372, 7.084, 7.046], [-8.888, 11.172, 7.046], [-12.428, 10.354, 7.046], [-2.753, 9.537, 7.046]]}}], "notes_on_the_results": {"notes": ["the contact's top layer has distorted, by up to 0.09 Å, as in a charge density wave that fits this cell or by the sheet's pull, while the slab's bottom was held flat, so the barriers and the step in the vacuum level include any change that this makes in the contact"]}, "run_times": ["starting structure from the learned potential PET-MAD (132 atoms): 76 s on 16 vCPUs (AMD EPYC).", "r²SCAN+rVV10 relaxation in our DFT code (132 atoms): 3,816 s on 60 vCPUs (Intel Xeon).", "r²SCAN+rVV10 single point in our DFT code (132 atoms): 318 s on 60 vCPUs (Intel Xeon).", "r²SCAN+rVV10 single points on the whole and its two parts in our DFT code (132 atoms): 286 s on 60 vCPUs (Intel Xeon)."]}